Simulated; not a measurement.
{"property": "the formation energy and dipole of a step, from a vicinal face", "crystal": "fcc Ir", "terrace": "(111)", "step": "the A step (close-packed, with a square microfacet)", "vicinal_face": "(223)", "PBEsol_sizes_ang": {"terraces' width": 10.96, "step's period": 2.71, "step's height": 2.21}, "series": ["The A step (close-packed, with a square microfacet) on Ir(111), by the terraces' width", "The A step (close-packed, with a square microfacet) between (111) terraces, on the (223) faces of fcc crystals, by the crystal"], "method": "Plane-wave PAW DFT in VASP 6.6.1, in r²SCAN+rVV10, PBEsol, RPBE and LDA, with the dataset Ir (made for PBE), a cutoff of 400 eV and 0.3 eV of first-order Methfessel–Paxton smearing, from which the energies are extrapolated to none. In rVV10, b is 11.95. PBEsol relaxed the atoms, keeping their symmetry, until no force passed 0.008 eV/Å, with rough real-space projectors and 28 k-points in the whole zone. Each method's energy is a single point on that structure, stretched to the method's own bulk lattice, on 130 k-points in PBEsol and as dense a mesh in the others. Each slab's energy includes a small correction for the truncation of its Ewald sum. The runs have no spin. There is no spin–orbit, zero-point or thermal term. No reconstruction was tried, though some real faces and edges have one.", "definitions": "A vicinal face is a regular staircase of terraces and steps, each one layer high. The step's energy is the face's energy less that of its terraces, for each period or length of step, so it includes the steps' interaction at this spacing. The terraces' part is read from a straight line through the energies of relaxed flat slabs of 4 to 12 layers, whose single points have 1681 k-points, at as many Ir atoms for the area projected on the terrace. That fit, and the mean that gives the terrace's work function, weight the thicker slabs more. The dipole is the fall in the work function from the flat terrace's, times the face's area for each period of step and the vacuum's permittivity, and is positive with its positive end outward. Each slab was cut from the bulk crystal with a centre of inversion, so that its two faces are alike, and no atom is held. Lengths are in Å, and atoms are listed from the outermost in. Neighbours are those within 3.25 Å as cut. An atom's move and the mean change in its distances to them are from the slab as cut. Its d centre is the mean energy of its filled d states, relative to the Fermi level.", "known_errors": "This method missed our check against 13 measured step energies, some of which are free energies at high temperature. r²SCAN+rVV10's median error was 17% (PBEsol 11%, LDA 14%, RPBE 41%), within our mark of 20%, but only 61% of clearly different pairs came in the right order, where we asked for 80%. Its eight values on Cu, Ag, Pt and Pb were all within 20%, and two on TiN(100) within 31%. On Nb(110) it was five times the measured value, whose surface probably held oxygen. Its dipoles were 28% under the measured one on Cu(111), and 76% under on Pt(111). In PBEsol tests, steps' energies on Cu(111), Cu(100), Ru(0001), Mo(110) and Ir(111) stayed within ±1.5% in slabs 16 to 24 Å thick. Al's were up to 17% higher at 18 Å than at 24 Å with a denser k-mesh and wider smearing, and their dipoles were up to 3.5 times as large, or of the other sign. From 24 to 36 Å, four of Al's then stayed within ±3%, though their dipoles still moved by 10 to 28%. One on Ir(110) varied by ±9% from 18 to 30 Å, one on Pb(100) by ±10% from 18 to 24 Å, and one on Pb(111) by ±13% from 18 to 36 Å. On wide terraces of Cu and Ag, a k-mesh 1.7 times as dense each way moved them by 1 to 3%. Relaxing in each method moved those on Cu, Ru, Mo and TiN(100) by at most 0.5%. None of 13 steps found a lower structure when shaken in a cell twice as long.", "step_energy_meV_per_period": {"r²SCAN+rVV10": 726, "PBEsol": 721, "RPBE": 594, "LDA": 742}, "step_energy_meV_per_ang": {"r²SCAN+rVV10": 266.8, "PBEsol": 265.9, "RPBE": 216.2, "LDA": 274.5}, "agreement": "The methods agree on its sign, and their range is 21% of their mean.", "changes_in_PBEsol's_energy_per_period_in_numerical_checks": {"a slab about 13 Å thick in place of 18": "+16 meV (2%)", "a k-mesh about 1.25 times as coarse each way": "-9 meV (1%)", "the two flat slabs of the nearest thicknesses in place of the line through all": "+3 meV (0%)"}, "trial_with_spin": "In r²SCAN+rVV10, on the relaxation's k-mesh and begun with 1 μB on each transition-metal atom, the thinner slab kept no moment over 0.05 μB.", "vicinal_face's_surface_energy_J_per_m2": {"r²SCAN+rVV10": 3.205, "PBEsol": 2.996, "RPBE": 2.331, "LDA": 3.144}, "vicinal_face's_work_function_eV": {"r²SCAN+rVV10": 5.47, "PBEsol": 5.47, "RPBE": 5.2, "LDA": 5.7}, "step_dipole_debye_per_period": {"r²SCAN+rVV10": 0.133, "PBEsol": 0.129, "RPBE": 0.125, "LDA": 0.123}, "change_in_PBEsol's_dipole_on_the_thinner_slab": "-0.003 debye (2%)", "in_PBEsol": {"missing_neighbours_per_period_beyond_the_terraces'": 2.0, "estimate_from_the_terrace's_energy_and_square_roots_of_neighbour_counts_meV_per_period": 792, "fall_in_the_step's_energy_by_relaxation_meV_per_period": 143, "slab": {"face": "(223)", "atoms": {"Ir": 38}, "thickness_in_the_terrace's_layers": 8.1, "cell_ang": [[2.712, 0.0, 0.0], [0.0, 11.182, 0.0], [0.0, 0.0, 29.2]], "upper_face's_atoms_that_lack_neighbours": ["Ir at 2.03 8.92 23.06; 7 neighbours; moved by +0.00 -0.12 -0.14; bonds -2.2%; d centre -2.83 eV", "Ir at 0.68 6.72 22.65; 9 neighbours; moved by +0.00 -0.03 -0.09; bonds -1.3%; d centre -3.26 eV", "Ir at 2.03 4.44 22.20; 9 neighbours; moved by +0.00 +0.00 -0.07; bonds -0.6%; d centre -3.14 eV", "Ir at 0.68 2.13 21.74; 9 neighbours; moved by +0.00 -0.01 -0.06; bonds -0.8%; d centre -3.19 eV", "Ir at 2.03 11.03 21.40; 10 neighbours; moved by +0.00 +0.02 +0.05; bonds +0.0%; d centre -3.29 eV"]}}, "terrace's_surface_energy_J_per_m2": {"r²SCAN+rVV10": 2.881, "PBEsol": 2.668, "RPBE": 2.066, "LDA": 2.805}, "terrace's_work_function_eV": {"r²SCAN+rVV10": 5.63, "PBEsol": 5.63, "RPBE": 5.35, "LDA": 5.86}, "bulk_lattices_ang": {"r²SCAN+rVV10": {"a": 3.848}, "PBEsol": {"a": 3.835}, "RPBE": {"a": 3.888}, "LDA": {"a": 3.826}}, "run_times": ["r²SCAN+rVV10 fit of a bulk lattice, in VASP (1 atoms): 113 s on 16 vCPUs (AMD EPYC).", "PBEsol fit of a bulk lattice, in VASP (1 atoms): 34 s on 16 vCPUs (AMD EPYC).", "RPBE fit of a bulk lattice, in VASP (1 atoms): 33 s on 16 vCPUs (AMD EPYC).", "LDA fit of a bulk lattice, in VASP (1 atoms): 56 s on 16 vCPUs (AMD EPYC).", "PBEsol relaxation of a slab, in VASP (38 atoms): 867 s on 32 vCPUs (AMD EPYC).", "r²SCAN+rVV10 single point of a slab, in VASP (38 atoms): 2,272 s on 32 vCPUs (AMD EPYC).", "PBEsol relaxation of a slab, in VASP, 10 runs (4 to 27 atoms): 45 to 435 s each on 16 vCPUs (AMD EPYC, Intel Xeon).", "r²SCAN+rVV10 single point of a slab, in VASP, 10 runs (4 to 27 atoms): 92 to 1,298 s each on 16 vCPUs (AMD EPYC, Intel Xeon).", "PBEsol single point of a slab, in VASP, 2 runs (38 atoms): 512 to 864 s each on 32 vCPUs (AMD EPYC, Intel Xeon).", "PBEsol single point of a slab, in VASP, 14 runs (4 to 27 atoms): 43 to 1,047 s each on 16 vCPUs (AMD EPYC, Intel Xeon).", "RPBE single point of a slab, in VASP (38 atoms): 1,056 s on 32 vCPUs (AMD EPYC).", "RPBE single point of a slab, in VASP, 10 runs (4 to 12 atoms): 36 to 420 s each on 16 vCPUs (AMD EPYC, Intel Xeon).", "LDA single point of a slab, in VASP (38 atoms): 853 s on 32 vCPUs (Intel Xeon).", "LDA single point of a slab, in VASP, 14 runs (4 to 12 atoms): 27 to 483 s each on 16 vCPUs (AMD EPYC, Intel Xeon)."]}